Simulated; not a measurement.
{"formula": "BaSrPdAu", "space_group": "Amm2", "property": "electric field gradients and quadrupole couplings", "method": {"name": "r²SCAN", "program": "our DFT code", "known_error": "These runs use's own PAW data, which differ from the ground state's."}, "notes": ["The gradients are for atoms at rest. Vzz is the tensor's principal value of largest size. A coupling is the size of eQVzz/h, for the isotope's tabulated quadrupole moment Q (Stone, IAEA, INDC(NDS)-0833, 2021).", "Spin–orbit coupling is left out, which can move the gradients at and beside Au. In our tests it moved some heavy elements' by next to nothing, and Bi's in Bi₂Se₃ by over half."], "caution": "Some of these results are doubtful; see the notes after them.", "structure": {"cell": {"a": 4.736, "b": 4.383, "c": 11.677}, "sites": [["Ba", "2a", 0, 0, 0], ["Sr", "2b", 0.5, 0, 0.2773], ["Pd", "2a", 0, 0, 0.7147], ["Au", "2b", 0.5, 0, 0.5705]], "relaxed_in": "r²SCAN", "starting_structure": "a calculated one from the Alexandria database"}, "values": {"sites": {"Ba": {"Vzz_1e21_V_per_m2": -1.56, "asymmetry": 0.37, "isotope": "137Ba", "quadrupole_coupling_size_MHz": 8.89, "highest_NQR_line_MHz": 4.55}, "Sr": {"Vzz_1e21_V_per_m2": -2.01, "asymmetry": 0.4, "isotope": "87Sr", "quadrupole_coupling_size_MHz": 14.8, "highest_NQR_line_MHz": 2.44}, "Pd": {"Vzz_1e21_V_per_m2": -5.43, "asymmetry": 0.38, "isotope": "105Pd", "quadrupole_coupling_size_MHz": 86.7, "highest_NQR_line_MHz": 25.3}, "Au": {"Vzz_1e21_V_per_m2": 21.5, "asymmetry": 0.26, "Vzz_axis": "along b", "isotope": "197Au", "quadrupole_coupling_size_MHz": 285, "highest_NQR_line_MHz": 144}}}, "ground_state": {"method": "r²SCAN", "program": "our DFT code", "energy_above_hull_meV_per_atom": 8, "magnetic_order": "none"}, "notes_on_the_results": {"notes": ["By Löwdin's projections in our DFT code, Au's d orbitals hold 9.69 electrons, and dxy + dx²−y² − (dxz + dyz)/2 − dz² is 0.00, with z along the axis of Vzz. These counts move charge from anions to cations, so they compare only between sites with like neighbours, and to about 0.03 electron. A positive imbalance makes Vzz more positive, but uneven p orbitals, which aren't counted, often outweigh it.", "The gradient at Pd is what is left of large parts that cancel. In our repeats of gradients over 0.3 × 10²¹ V/m² that passed our other checks, our DFT code's and VASP's sizes differed by over a quarter at 3 of 36 sites of Pd.", "The gradient at Au is less sure than the known error says. Those of linear gold(I) were 11 to 38% too small, and those of square-planar gold(III) up to 1.9 mm/s off, most of all where the measured one is near zero.", "At Ba, Sr and Pd, a coarser mesh of k-points may change the gradient by up to a quarter, or by 0.04 × 10²¹ V/m² where it is small."]}, "run_times": {"this_property": ["Our DFT code, r²SCAN single point with electric field gradients (4 atoms, 8,400 k-points): 6.3 min on 4 vCPUs (Intel Xeon).", "Our DFT code, r²SCAN single point with electric field gradients on a coarser k-mesh as a check (4 atoms, 3,234 k-points): 2.0 min on 4 vCPUs (Intel Xeon).", "Our DFT code, r²SCAN single point (4 atoms, 1,728 k-points): 55 s on 4 vCPUs (AMD EPYC).", "Together these used 37 vCPU-minutes."]}}